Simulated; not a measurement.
{"formula": "Y2Ti2O7", "space_group": "Fd-3m", "property": "each d shell's own U and V, and the gap and moments with them", "method": {"name": "linear response for U and V, starting from the crystal as relaxed in r²SCAN", "program": "dft", "settings": {"element": "Ti"}, "run_in": "PBEsol+U+V", "as_run": ["The DFT code calculated U and V by linear response in PBEsol, without spin and with no atom moved, and repeated that until they were self-consistent."], "by_quantity": ["band gap: PBEsol with its own U and V"], "in_general": "U, the repulsion within a d shell, and V, that with the ligands' p shells, come from their occupations' response to shifted levels, self-consistently in PBEsol, on the ground state's structure and magnetic order. A U belongs to its functional and orbitals, here the 2+ ions'. Gaps missed measured ones by 0.7 eV on average. A 3d oxide's valence top can be falsely O p, as in LiCoO₂. The DFT code calculates the states, their responses and each U and V. Our own scripts take means, gaps and orbitals' shares from its outputs, and the middle of any V that it gives only as a range.", "caveats": ["U and V are calculated, but the orbitals on which they act were chosen here partly for giving gaps nearer to some measured ones, perhaps including this crystal's."]}, "notes": ["The DFT code calculated U and V by linear response in PBEsol, without spin and with no atom moved, and repeated that until they were self-consistent."], "structure": {"origin_choice": 2, "cell": {"a": 10.095}, "sites": [["Y", "16c", 0, 0, 0], ["Ti", "16d", 0.5, 0.5, 0.5], ["O", "8a", 0.125, 0.125, 0.125], ["O", "48f", 0.4204, 0.125, 0.125]], "relaxed_in": "r²SCAN", "starting_structure": "a measured one from the Crystallography Open Database"}, "values": {"mean_U_by_linear_response_in_eV": 6.11, "mean_V_to_the_ligands_by_linear_response_in_eV": 1.28, "band_gap_by_PBEsol+U+V_in_eV": 4.13, "largest_moment_of_an_atom_by_PBEsol+U+V_in_μB": 0, "d_share_of_the_valence-band_top_by_PBEsol+U+V_in_%": 1}, "notes_on_the_results": {"notes": ["U: Ti 6.11 and Y 2.96 eV. V: Ti–O 1.28 eV at 1.96 Å; Y–O 0.94 eV at 2.19 Å and 0.75 eV at 2.48 Å.", "Raising the d levels of one Ti atom drives electrons out of its shell at 0.308 per eV with the potential held, and at 0.117 once the other electrons have responded. U is roughly the difference of those two rates' reciprocals.", "Occupations of the natural d orbitals, out of 1: Ti, 1.90 electrons, 0.29 × 2, 0.13 × 2, 0.11 of each spin; Y, 1.24 electrons, 0.19, 0.13 × 2, 0.08 × 2 of each spin.", "Band gap: U and V give 4.13 eV, the same U alone gives 3.74 eV, and plain PBEsol gives 2.83 eV.", "Within 0.3 eV of the k-mesh's band edges, the valence band is 98% O p, and the conduction band 92% Ti d and 3% O p. Here d is counted on the 2+ ions' orbitals."]}, "run_times": {"this_calculation": ["PBEsol+U+V self-consistent Hubbard parameters by DFPT with ground states and bands (22 atoms, 2×2×2 k-mesh, 4-point q-mesh): 78 s on 16 vCPUs (AMD EPYC)."]}}